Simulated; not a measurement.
{"fragment": "RhH(PF3)4", "formula": "RhP4HF12", "covered_by": "CH3CH(CH2)CH3*, 3 in the cell, or 1.7 a nm²", "abbreviations": {"CH3CH(CH2)CH3": "isobutyl, C4H9"}, "face": "RhAl(110)", "about": "Part of a network of reactions for the thermal atomic layer deposition of RhAl on itself. The slab was cut from the crystal at rev-vdW-DF2's lattice (a = 2.990 Å), and is 6.4 Å thick, with its lowest 50% of atoms held and Al and Rh outermost. In rev-vdW-DF2 it had the lowest surface energy of 8 endings of 5 low-index faces that aren't polar, each in its smallest cell, at chemical potentials midway between those of the film's equilibria with its two neighbouring solids. In rev-vdW-DF2's tests of this slab with Cl, CO and an adatom, a finer k-mesh than the energies' moved an energy of adsorption by up to 0.04 eV (2.3%), a wider cell (where the site was the same) by 0.009 eV (0.5%), and more held layers by 0.06 eV (3.7%), where the percentages are of those energies' mean size.", "method": "Plane-wave PAW DFT in our DFT code. rev-vdW-DF2 made the structures and vibrations, from starts that learned potentials proposed, and r²SCAN+rVV10, optB88-vdW and RPBE are single points on those structures. optB88-vdW is close kin to rev-vdW-DF2, so their agreement shows little. RPBE has no dispersion, so it binds large fragments too weakly, to the slab and to each other. A star marks what is adsorbed. Energies are electronic, with no zero-point energy unless they say so. PET-MAD ran with D3 dispersion. The slab is Al56Rh56, with its lowest 56 atoms held, in a cell of 1.77 nm² by 27.5 Å, with a dipole correction. Its k-mesh is 2×2 shifted for structures and 2×2 shifted for energies, which are extrapolated from a Gaussian smearing of 0.2 eV. Each energy had a search for lower electronic states. rev-vdW-DF2's also tested for a magnet, and the other methods have spin only where it found one. In a bond or a structure the slab's atoms are marked (s) and the layer's (l), and z is from the slab's highest atom under the layer alone. Atoms count as bonded within 1.22 times the sum of their covalent radii plus 0.1 Å, and hollows of different stacking aren't told apart. Wavenumbers are with the slab held still, so by the reduced mass the stretch of a bond to one of its atoms is too low, by up to about half where that atom is much the lighter. The layer is held still too, so the stretch of a heavy atom's bond to one of its light atoms can be several times too low. The layer's copies are spectators, and whatever the equation names is added to them. Every structure has that same count, which stay whole on the slab but are arranged anew, and its energy is taken against the layer alone, as its own search arranged it, which needn't be the lowest way. What is added can squeeze the spectators into the rest of a small cell, which can cost more than on a wide face at this coverage. Only a metal atom that is added, bare or in a complex, may bond to spectators, and not if one of its ligands is their like. Any other bond to one counts as another species, and so as another step. Whether such a layer would form, or last at a process's temperature, isn't tested here.", "the_layer_alone_in_rev-vdW-DF2": {"copies_by_their_bonds": {"C to 1 Rh": 3}}, "known_errors": ["Against 9 binding energies of H, O and small molecules on Ru, Rh and Ir, derived from measurements, the mean absolute error was 0.33 eV (29% of the mean size) in rev-vdW-DF2, 0.49 (43%) in r²SCAN+rVV10, 0.33 (29%) in optB88-vdW and 0.29 (25%) in RPBE. In rev-vdW-DF2, all of them were too strong. RPBE's error is mostly that of NH₃ and two alkanes, which it binds too weakly or not at all. In rev-vdW-DF2, 7 differences between them of over 0.2 eV (0.61 on average) were 25% off, and 100% had the right sign. So rev-vdW-DF2 missed our pass mark (0.2 eV and 25%, with differences under 50% off and 85% right in sign). Trends between faces are barely tested. No measured case had a halogen, a precursor or a large ligand, or was on Mo or a compound.", "In all 26 whole reactions that were checked against tabulated enthalpies (of metal halides, carbonyls and RuO₄), all four methods put the way from the gaseous precursor to the film too far uphill, by a mean 1.6 to 1.9 eV a molecule (47% to 57% of the mean size). Their spread doesn't show this error, and how it's shared among the steps is unknown.", "That check is of clean faces. Among spectators only two values were checked, water's binding among O on Ru and CO's barrier to burning among O on Rh (with 0.44 of a layer, against the measured 0.5), and the mean absolute error was 0.18 eV (20% of the mean size) in rev-vdW-DF2, 0.33 (37%) in r²SCAN+rVV10, 0.18 (21%) in optB88-vdW and 0.27 (30%) in RPBE. These are too few for a pass.", "A lower arrangement may exist. A fragment that is no step's reactant has seldom had such a start.", "Of 161 random states and tops on covered faces, a search twice as long from another seed found one lower by over 0.1 eV for 29 (18%), by 1.12 eV at most, and only a higher one for 25. It found one for 1 of the 2 that had none.", "In 14 random cases with no spin in the narrower cells, VASP's r²SCAN+rVV10 gave the saddles' heights over their two ends within 0.008 eV of this program's on average (1.0% of their mean size), and 0.04 eV at worst."], "search": "The learned potential PET-MAD relaxed 56 starts, and then 32 changes to the lowest. The starts brought the free molecule down onto the layer or into a hole in it, or took its poses from the clean face, so a lower form may lie behind a barrier. Some were set aside, as it broke up (2 starts). Another learned potential relaxed the lowest again. DFT relaxed 5 of the proposed structures.", "reaction": "RhH(PF3)4(g) → RhH(PF3)4*", "its_energy_eV": {"covered": {"rev-vdW-DF2": -0.76, "r²SCAN+rVV10": -0.89, "optB88-vdW": -1.08, "RPBE": 0.36, "range": "1.44 eV, 186% of their mean size (0.32 eV without RPBE)", "signs": "differ, but only by RPBE's"}, "clean": {"rev-vdW-DF2": -0.58, "r²SCAN+rVV10": -0.72, "optB88-vdW": -0.78, "RPBE": 0.34}}, "rise_from_the_clean_face_eV": {"rev-vdW-DF2": -0.19, "r²SCAN+rVV10": -0.17, "optB88-vdW": -0.3, "RPBE": 0.02, "range": "0.32 eV, 188% of their mean size (0.13 eV without RPBE)", "signs": "too near zero to tell"}, "in_rev-vdW-DF2": {"bonded": "it lies clear of the slab", "bonded_on_the_clean_face": "no bond to the slab", "bonds_to_the_slab_Å": "none, and the nearest contact is 2.94 Å", "own_bonds_Å": {"Rh1–P3": 2.23, "F2–P3": 1.58, "P3–F4": 1.58, "P3–F5": 1.58, "Rh1–P7": 2.23, "F6–P7": 1.58, "P7–F8": 1.58, "P7–F9": 1.58, "Rh1–P11": 2.25, "F10–P11": 1.57, "P11–F12": 1.57, "P11–F13": 1.57, "Rh1–P15": 2.23, "F14–P15": 1.58, "P15–F16": 1.58, "P15–F17": 1.58, "Rh1–H18": 1.62}, "bader_charge_e": -0.16, "bader_charges_e": {"Rh1": -0.13, "F2": -0.81, "P3": 2.42, "F4": -0.81, "F5": -0.8, "F6": -0.8, "P7": 2.41, "F8": -0.81, "F9": -0.81, "F10": -0.79, "P11": 2.44, "F12": -0.79, "F13": -0.79, "F14": -0.81, "P15": 2.41, "F16": -0.8, "F17": -0.81}, "work_function_eV": {"the_layer_alone": 4.49, "with_it": 4.49}, "wavenumbers_cm-1": "13 15 18 23 25 26 26 36 38 40 44 47 59 60 64 156 157 159 189 191 193 200 207 209 253 254 277 334 338 339 346 347 358 359 359 469 470 480 498 625 634 786 787 804 809 811 814 820 824 838 854 855 884 1884", "to_the_nearest_spectators_Å": ["F9–H(l) 2.64", "F2–H(l) 2.75", "F14–H(l) 2.80"], "structure_Å": "Rh1 0.00 0.00 4.51; F2 -2.65 1.67 3.50; P3 -2.18 0.36 4.25; F4 -3.07 -0.67 3.45; F5 -3.11 0.50 5.53; F6 1.21 -2.93 5.46; P7 0.83 -2.05 4.20; F8 -0.02 -3.13 3.42; F9 2.18 -2.23 3.40; F10 -0.47 1.28 7.53; P11 0.05 0.00 6.76; F12 1.43 -0.17 7.50; F13 -0.77 -1.09 7.55; F14 0.75 2.97 3.34; P15 1.32 1.76 4.17; F16 1.87 2.59 5.41; F17 2.69 1.60 3.40; H18 -0.03 -0.01 2.90; H(l) 4.27 -3.84 3.46; H(l) -5.23 1.97 2.60; H(l) 2.38 5.23 3.66"}, "run_times": ["a search for a fragment's layers with the learned potential PET-MAD (268 atoms): 10,724 s on 16 vCPUs (AMD EPYC).", "anneals by molecular dynamics, and relaxations with a learned potential, and not DFT (151 atoms): 110 s on one shared H100.", "relaxations with a learned potential, and not DFT, 2 runs (151 to 169 atoms): 2 to 3 s each on one shared H100.", "rev-vdW-DF2 relaxation of a slab in our DFT code, 9 runs (151 to 169 atoms): 402 to 715 s each on 16 vCPUs (AMD EPYC).", "rev-vdW-DF2 single point on a slab in our DFT code, with a search for lower electronic states, 4 runs (151 to 169 atoms): 40 to 607 s each on 16 vCPUs (AMD EPYC).", "a search for a fragment's poses with the learned potential PET-MAD (130 atoms): 928 s on 16 vCPUs (AMD EPYC).", "a search with the learned potential PET-MAD, with no result as it stopped with an error, 2 runs: 569 to 735 s each on 16 vCPUs (AMD EPYC, Intel Xeon).", "a search for a fragment's poses among spectators with the learned potential PET-MAD (169 atoms): 427 s on 32 vCPUs (AMD EPYC).", "a search for a fragment's poses among spectators with the learned potential PET-MAD (169 atoms): 680 s on 16 vCPUs (Intel Xeon).", "r²SCAN+rVV10 single point on a slab in our DFT code, with a search for lower electronic states, 2 runs (151 to 169 atoms): 235 to 514 s each on 16 vCPUs (AMD EPYC).", "optB88-vdW single point on a slab in our DFT code, with a search for lower electronic states, 2 runs (151 to 169 atoms): 53 to 94 s each on 16 vCPUs (AMD EPYC).", "RPBE single point on a slab in our DFT code, with a search for lower electronic states, 2 runs (151 to 169 atoms): 61 to 75 s each on 16 vCPUs (AMD EPYC).", "rev-vdW-DF2 force constants of an adsorbate by finite differences in our DFT code, 3 runs (169 atoms): 883 to 1,191 s each on 16 vCPUs (AMD EPYC)."]}